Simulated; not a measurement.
{"formula": "Cs3OCl", "space_group": "Pnma", "property": "phonon spectrum", "method": {"name": "harmonic phonons by finite displacements in r²SCAN+rVV10", "program": "The DFT code for the forces and phonopy 4.13 for the interpolation, with our own scripts for the force constants and sums", "known_error": "In our tests of r²SCAN on insulators without moments, the highest optical frequency at Γ, without any longitudinal shift, was typically 1.3% from the measured one (91 crystals) and the entropy at 298 K 1.2% (62), with nine in ten within about 6 and 4%, but one soft polar mode was 30% too low."}, "notes": ["The force constants are from frozen waves at 8 distinct wavevectors, on a superlattice that is at least 8 Å across.", "The LO–TO splitting is from Born charges and ε∞ found by perturbation theory with r²SCAN.", "The optical frequencies at Γ are without the shift of the longitudinal modes.", "On a superlattice under 10 Å across the displacements may be off by 5% or more, since it has few of the long waves on which they rest.", "The sums over the modes are given whether or not the crystal survives to each temperature, and leave out anharmonicity and thermal expansion.", "An instability between the calculated wavevectors could be missed, as could a weak one to a uniform strain.", "The Debye temperature is that of a Debye spectrum with the same mean frequency, and can lie far from the usual one, which rests on the sound waves.", "The dispersion's lines are in the reciprocal axes of the conventional cell, and run from Γ up to the wave that doubles the primitive cell. A point with * is interpolated, which is least sure for the lowest branches, and can make a real mode imaginary. At ζ = 0 the longitudinal modes have their shift for that direction. On a superlattice under 10 Å across, a low mode with * can be off by half or more, as one was in our test of HfVGe.", "Wavevectors q are in the reciprocal axes of the conventional cell.", "The remaining notes are on the crystal's structure and ground state.", "The gap in r²SCAN+rVV10 is typically 20 to 30% too narrow, by our tests."], "caution": "The crystal's structure or ground state is in some doubt; see the notes after the results.", "values": {"has_imaginary_modes": false, "highest_frequency_cm-1": 325, "optical_frequencies_at_gamma_cm-1": [22, 23, 29, 30, 35, 36, 39, 41, 42, 44, 48, 49, 52, 52, 53, 53, 53, 54, 54, 54, 56, 60, 62, 62, 63, 74, 77, 78, 81, 92, 93, 94, 97, 97, 98, 101, 102, 106, 106, 106, 108, 113, 116, 119, 133, 154, 155, 155, 156, 209, 226, 232, 234, 254, 261, 290, 318], "highest_longitudinal_frequency_at_gamma_cm-1": 325, "frequencies_at_zone_boundary_cm-1": {"q = (0, 0, 1/2)": [13, 13, 13, 13, 26, 26, 33, 33, 37, 37, 40, 40, 46, 46, 48, 48, 52, 52, 54, 54, 54, 54, 56, 56, 61, 61, 69, 69, 71, 71, 80, 80, 91, 91, 96, 96, 98, 98, 102, 102, 106, 106, 108, 108, 115, 115, 134, 134, 154, 154, 156, 156, 216, 216, 234, 234, 277, 277, 322, 322], "q = (1/2, 0, 0)": [21, 21, 27, 27, 28, 28, 36, 36, 36, 36, 40, 40, 40, 40, 47, 47, 47, 47, 54, 54, 54, 54, 59, 59, 59, 59, 62, 62, 76, 76, 80, 80, 92, 92, 98, 98, 100, 100, 100, 100, 104, 104, 110, 110, 120, 120, 132, 132, 154, 154, 156, 156, 210, 210, 248, 248, 277, 277, 301, 301], "q = (1/2, 0, 1/2)": [24, 24, 24, 24, 28, 28, 34, 34, 36, 36, 42, 42, 44, 44, 46, 46, 49, 49, 51, 51, 54, 54, 59, 59, 59, 59, 61, 61, 78, 78, 80, 80, 91, 91, 97, 97, 100, 100, 100, 100, 104, 104, 110, 110, 120, 120, 130, 130, 154, 154, 156, 156, 211, 211, 241, 241, 287, 287, 298, 298], "q = (0, 1/2, 0)": [32, 32, 37, 37, 44, 44, 44, 44, 46, 46, 50, 50, 50, 50, 55, 55, 56, 56, 57, 57, 62, 62, 66, 66, 66, 66, 70, 70, 85, 85, 86, 86, 88, 88, 92, 92, 100, 100, 102, 102, 113, 113, 113, 113, 116, 116, 119, 119, 126, 126, 127, 127, 219, 219, 228, 228, 267, 267, 268, 268], "q = (0, 1/2, 1/2)": [33, 33, 37, 37, 42, 42, 43, 43, 49, 49, 50, 50, 51, 51, 54, 54, 56, 56, 58, 58, 59, 59, 64, 64, 66, 66, 71, 71, 85, 85, 85, 85, 89, 89, 91, 91, 100, 100, 102, 102, 113, 113, 113, 113, 116, 116, 119, 119, 126, 126, 127, 127, 219, 219, 228, 228, 267, 267, 268, 268], "q = (1/2, 1/2, 1/2)": [37, 37, 37, 37, 43, 43, 43, 43, 45, 45, 45, 45, 53, 53, 53, 53, 56, 56, 56, 56, 60, 60, 60, 60, 74, 74, 74, 74, 82, 82, 82, 82, 93, 93, 93, 93, 100, 100, 100, 100, 113, 113, 113, 113, 118, 118, 118, 118, 127, 127, 127, 127, 218, 218, 218, 218, 270, 270, 270, 270], "q = (1/2, 1/2, 0)": [37, 37, 37, 37, 43, 43, 43, 43, 46, 46, 46, 46, 52, 52, 52, 52, 55, 55, 55, 55, 62, 62, 62, 62, 74, 74, 74, 74, 82, 82, 82, 82, 93, 93, 93, 93, 100, 100, 100, 100, 113, 113, 113, 113, 118, 118, 118, 118, 127, 127, 127, 127, 218, 218, 218, 218, 270, 270, 270, 270]}, "dispersion_cm-1": {"(ζ, 0, 0)": {"ζ = 0": [0, 0, 0, 22, 23, 29, 30, 35, 37, 40, 41, 43, 44, 48, 49, 52, 52, 53, 53, 53, 54, 54, 54, 56, 60, 62, 62, 64, 74, 77, 78, 81, 92, 93, 94, 97, 97, 98, 101, 102, 106, 106, 106, 113, 115, 119, 127, 133, 154, 155, 155, 156, 226, 232, 235, 254, 261, 281, 290, 318], "ζ = 1/4*": [12, 15, 20, 24, 26, 27, 32, 33, 34, 41, 41, 44, 45, 46, 47, 47, 48, 50, 51, 54, 54, 55, 56, 57, 57, 60, 62, 70, 72, 78, 78, 80, 91, 93, 95, 98, 98, 98, 101, 101, 104, 105, 109, 111, 118, 119, 128, 135, 154, 155, 155, 156, 210, 225, 242, 256, 267, 280, 293, 312], "ζ = 1/2": [21, 21, 27, 27, 28, 28, 36, 36, 36, 36, 40, 40, 40, 40, 47, 47, 47, 47, 54, 54, 54, 54, 59, 59, 59, 59, 62, 62, 76, 76, 80, 80, 92, 92, 98, 98, 100, 100, 100, 100, 104, 104, 110, 110, 120, 120, 132, 132, 154, 154, 156, 156, 210, 210, 248, 248, 277, 277, 301, 301]}, "(0, ζ, 0)": {"ζ = 0": [0, 0, 0, 22, 23, 29, 30, 35, 37, 39, 41, 42, 44, 48, 49, 52, 52, 53, 53, 53, 54, 54, 54, 56, 60, 62, 62, 63, 74, 77, 78, 81, 92, 93, 94, 97, 97, 98, 102, 106, 106, 106, 108, 108, 113, 116, 119, 133, 154, 155, 156, 209, 226, 232, 235, 254, 261, 268, 290, 318], "ζ = 1/4*": [26, 27, 31, 34, 35, 37, 38, 42, 43, 44, 44, 45, 46, 47, 49, 49, 51, 54, 54, 55, 55, 58, 63, 64, 66, 67, 72, 73, 73, 76, 77, 78, 90, 93, 94, 95, 102, 103, 103, 103, 108, 109, 111, 113, 114, 115, 116, 118, 175, 184, 184, 190, 197, 198, 220, 242, 248, 275, 276, 278], "ζ = 1/2": [32, 32, 37, 37, 44, 44, 44, 44, 46, 46, 50, 50, 50, 50, 55, 55, 56, 56, 57, 57, 62, 62, 66, 66, 66, 66, 70, 70, 85, 85, 86, 86, 88, 88, 92, 92, 100, 100, 102, 102, 113, 113, 113, 113, 116, 116, 119, 119, 126, 126, 127, 127, 219, 219, 228, 228, 267, 267, 268, 268]}, "(0, 0, ζ)": {"ζ = 0": [0, 0, 0, 22, 23, 29, 30, 35, 37, 39, 41, 42, 44, 48, 49, 52, 52, 53, 53, 53, 54, 54, 54, 56, 60, 62, 62, 63, 74, 77, 78, 81, 92, 93, 94, 97, 97, 98, 101, 102, 106, 106, 108, 110, 113, 116, 133, 135, 154, 155, 155, 156, 209, 229, 232, 235, 261, 290, 318, 325], "ζ = 1/4*": [7, 7, 13, 19, 19, 31, 33, 34, 36, 38, 40, 41, 45, 48, 48, 50, 52, 52, 53, 54, 54, 54, 55, 57, 60, 62, 65, 66, 72, 74, 79, 81, 91, 93, 94, 97, 97, 98, 101, 102, 106, 106, 108, 109, 114, 116, 133, 134, 154, 155, 155, 156, 211, 224, 233, 234, 267, 287, 319, 324], "ζ = 1/2": [13, 13, 13, 13, 26, 26, 33, 33, 37, 37, 40, 40, 46, 46, 48, 48, 52, 52, 54, 54, 54, 54, 56, 56, 61, 61, 69, 69, 71, 71, 80, 80, 91, 91, 96, 96, 98, 98, 102, 102, 106, 106, 108, 108, 115, 115, 134, 134, 154, 154, 156, 156, 216, 216, 234, 234, 277, 277, 322, 322]}}, "density_of_states": {"bin_width_cm-1": 20, "percent_of_modes": [1, 11, 26, 13, 10, 18, 2, 2, 2, 1, 3, 3, 1, 4, 1, 0, 0]}, "mean_frequency_cm-1": 100, "mean_frequency_by_element_cm-1": {"Cs": 62, "O": 208, "Cl": 105}, "debye_temperature_of_the_mean_frequency_K": 191, "widest_gap_cm-1": 0, "zero_point_energy_meV_per_atom": 18.6, "vibrational_free_energy_meV_per_atom": {"50 K": 16, "100 K": 7, "200 K": -26, "298 K": -71, "600 K": -254, "1000 K": -556}, "vibrational_entropy_J_per_K_mol_atoms": {"50 K": 11.4, "100 K": 23.8, "200 K": 39.2, "298 K": 48.8, "600 K": 66.0, "1000 K": 78.6}, "isochoric_heat_capacity_J_per_K_mol_atoms": {"50 K": 14.7, "100 K": 20.5, "200 K": 23.5, "298 K": 24.3, "600 K": 24.8, "1000 K": 24.9}, "isochoric_specific_heat_at_298_K_J_per_g_K": 0.27, "mean_on_site_force_constant_N_per_m": {"Cs": 37, "O": 44, "Cl": 25}, "rms_displacement_along_one_axis_at_298_K_Å": {"Cs": 0.166, "O": 0.178, "Cl": 0.177}, "rms_displacement_along_one_axis_at_0_K_Å": {"Cs": 0.05, "O": 0.08, "Cl": 0.071}, "rms_displacement_by_axis_at_298_K_Å": {"Cs": {"a": 0.168, "b": 0.168, "c": 0.161}, "O": {"a": 0.199, "b": 0.161, "c": 0.171}, "Cl": {"a": 0.182, "b": 0.177, "c": 0.171}}}, "structure": {"cell": {"a": 9.389, "b": 4.379, "c": 16.178}, "sites": [["Cs", "4c", 0.0301, 0.25, 0.1006], ["Cs", "4c", 0.1714, 0.25, 0.5007], ["Cs", "4c", 0.2875, 0.25, 0.7894], ["O", "4c", 0.1639, 0.25, 0.9377], ["Cl", "4c", 0.4237, 0.25, 0.1708]], "relaxed_in": "r²SCAN+rVV10", "starting_structure": "a measured one from the Crystallography Open Database"}, "ground_state": {"method": "r²SCAN+rVV10", "program": "dft", "energy_above_hull_meV_per_atom": 0, "magnetic_order": "none"}, "notes_on_the_results": {"notes": ["The zone's boundary is listed only where a wave doubles the cell. The softest mode there has 90% of its kinetic energy on Cs, and moves the atoms mostly along a.", "The spectrum has no gap wider than 6 cm⁻¹.", "The remaining notes are on the crystal's structure and ground state.", "Learned potentials relaxed some other structures of this formula and put them higher, and DFT didn't calculate them, so one may still be lower."]}, "run_times": {"this_property": ["r²SCAN+rVV10 single point, 83 runs: from 13 s (20 atoms, 48 k-points) to 75 s (40 atoms, 24 k-points) on 16 vCPUs (AMD EPYC), summing to 47 min.", "r²SCAN DFPT permittivity and Born charges with their ground state (20 atoms, 30 k-points, further k-points of its own for the field's response): 36 s on 16 vCPUs (AMD EPYC).", "phonopy, phonon spectrum and thermal properties from given force constants (20 atoms): 4 s on 4 vCPUs (AMD EPYC).", "phonopy, phonon density of states from given force constants (20 atoms): 3 s on 4 vCPUs (AMD EPYC).", "phonopy, phonon dispersion from given force constants (20 atoms): 2 s on 4 vCPUs (AMD EPYC).", "Together these used 13 vCPU-hours."]}}